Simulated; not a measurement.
{"formula": "ZrSn2", "space_group": "Fddd", "property": "surface energy and work function", "of": {"face": "(0 1 0)", "termination": "Sn, with Zr at 0.78 Å beneath it as cut"}, "method": {"name": "r²SCAN on a slab", "program": "dft", "known_error": "In our r²SCAN tests, work functions were 0.2 eV too low on average and up to 0.7 (37 faces of 16 crystals), and five elements' mean surface energies within 21% of measurement; compounds' are untested."}, "notes": ["The surface stress is rough: in our test on one face of a metal, it went from 0.8 to 1.9 N/m with the mesh and the thickness.", "The cut breaks 21.2 Zr–Sn (3.20 to 3.28 Å), 14.1 Sn–Sn (2.99 to 3.27 Å) and 7.1 Zr–Zr (3.75 Å) bonds per nm², for the two new faces together.", "The slab is bare and stoichiometric. A learned potential (PET-OMat) chose its cut and starting positions, from which r²SCAN relaxed it. A reconstruction may have been missed, and no other thickness was tried.", "The values leave out spin–orbit coupling."], "caution": "The crystal's structure or ground state is in some doubt; see the notes after the results.", "structure": {"origin_choice": 2, "cell": {"a": 5.692, "b": 9.658, "c": 9.952}, "sites": [["Zr", "8a", 0.125, 0.125, 0.125], ["Sn", "16f", 0.125, 0.456, 0.125]], "relaxed_in": "r²SCAN", "starting_structure": "a calculated one from the Materials Project", "slab": {"atoms": 18, "thickness_A": 14.5, "surface_cell": {"a": 5.69, "b": 5.73, "gamma": 119.8}}}, "values": {"surface_energy_J_per_m2": 1.11, "work_function_eV": 4.42, "tensile_surface_stress_averaged_over_directions_N_per_m": 0.7, "outer_atoms_move_out_from_slab_middle_A": {"Sn": -0.08}}, "ground_state": {"method": "r²SCAN", "program": "dft", "energy_above_hull_meV_per_atom": 0, "magnetic_order": "none"}, "notes_on_the_results": {"notes": ["The remaining notes are on the crystal's structure and ground state.", "Learned potentials relaxed some other structures of this formula and put them higher, and DFT didn't calculate them, so one may still be lower."]}, "run_times": {"this_property": ["The learned potential PET-OMat, first guess at the structure, which DFT may not use (6 atoms): 14 s on 4 vCPUs (AMD EPYC).", "The learned potential PET-OMat, screening and relaxations of candidate slabs, 4 runs (at most 112 atoms): from 21 s (1 face) to 1.8 min (14 faces) on 16 vCPUs, summing to 3.3 min.", "r²SCAN relaxation in a fixed cell, 3 runs (49 k-points, cell with vacuum): from 45 s (18 atoms, 5 steps) to 58 s (24 atoms, 5 steps) on 16 vCPUs (AMD EPYC), summing to 2.6 min.", "r²SCAN single point, 3 runs (100 k-points, cell with vacuum): from 36 s (18 atoms) to 65 s (24 atoms) on 16 vCPUs (AMD EPYC), summing to 2.3 min.", "r²SCAN single point, 3 runs (6 atoms): from 48 s (1,400 k-points) to 77 s (1,500 k-points) on 4 vCPUs (Intel Xeon), summing to 3.1 min.", "Together these used 2.4 vCPU-hours.", "These runs were for 3 cuts of its faces together."]}}